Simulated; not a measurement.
{"formula": "C4H4BrN2NaO3", "space_group": "C2/c", "property": "point defect", "of": {"defect": "O vacancy", "site": ["O", "8f", 0.1489, 0.1151, 0.3709]}, "method": {"name": "DD-RSH-CAM supercell at one k-point, with the atoms held where r²SCAN+rVV10 left them after a search in PBEsol, and corrected for its size", "program": "VASP 6.6.1, with our DFT code for the band gap and the permittivities, and pydefect 0.10.1 for the correction", "known_error": "Seven anion vacancies' levels were 0.2 eV from measured ones on average."}, "notes": ["Charges from +4 to −2 were calculated, in a supercell of 180 atoms whose images lie 12.8 Å apart. There, at one mean-value k-point, away from Γ, VASP relaxed 17 defect structures with PBEsol, and then, with r²SCAN+rVV10, the best at each charge that the defect held. A relaxation stops, often at its first step in the second functional, once it is predicted to gain under 4 meV more in the first or 8 meV in the second, and that gain is counted. One that runs out of steps may have up to 50 meV left. The size correction (after Kumagai and Oba) uses a static permittivity of 3.8 to 5.0 by axis. Of two sites it is on the one that is lowest at a charge of +2, by 0.05 eV in PBEsol. Its other charges were started only there, and on another site its levels may differ.", "VASP then ran DD-RSH-CAM on four of the defect's structures and on the perfect cell, with the atoms held. Those are the states that were stable in r²SCAN or might become so, and the hybrid hasn't tested any other charge. The valence-band top is the perfect cell's highest level, moved by r²SCAN's step from its k-point to the true top, and the gap of 6.8 eV is DD-RSH-CAM's by our DFT code. DD-RSH-CAM's share of exact exchange falls from 100% at short range to 37% at long range, which is the inverse of the crystal's electronic permittivity, and is half way between at 0.4 Å.", "The remaining notes are on the crystal's structure and ground state.", "The gap in r²SCAN+rVV10 is typically 20 to 30% too narrow, by our tests."], "caution": "Some of these results are doubtful; see the notes after them.", "values": {"host_band_gap_eV": 6.77, "stable_charges": [1, 0, -1], "transition_levels": [{"charges": "+1/0", "above_valence_band_eV": 1.35, "below_conduction_band_eV": 5.42}, {"charges": "0/-1", "above_valence_band_eV": 5.63, "below_conduction_band_eV": 1.15}]}, "structure": {"cell": {"a": 14.031, "b": 7.128, "c": 13.854, "beta": 103.03}, "sites": [["Na", "4e", 0, 0.1212, 0.25], ["Na", "4e", 0, 0.6339, 0.25], ["C", "8f", 0.1132, 0.1022, 0.6157], ["C", "8f", 0.1657, 0.083, 0.4599], ["C", "8f", 0.2135, 0.0473, 0.6699], ["C", "8f", 0.2246, 0.4556, 0.8915], ["O", "8f", 0.0454, 0.1258, 0.6565], ["O", "8f", 0.1535, 0.3596, 0.8571], ["O", "8f", 0.1489, 0.1151, 0.3709], ["N", "8f", 0.101, 0.1347, 0.5164], ["N", "8f", 0.2505, 0.493, 0.9917], ["H", "8f", 0.0377, 0.2005, 0.4791], ["H", "8f", 0.2044, 0.4464, 0.0349], ["H", "8f", 0.2107, 0.0359, 0.2349], ["H", "8f", 0.2483, 0.3221, 0.3021], ["Br", "8f", 0.0847, 0.3701, 0.125]], "relaxed_in": "r²SCAN+rVV10", "starting_structure": "a measured one from the Crystallography Open Database"}, "ground_state": {"method": "r²SCAN+rVV10", "program": "our DFT code", "energy_above_hull_meV_per_atom": 88, "magnetic_order": "none"}, "notes_on_the_results": {"notes": ["As the Fermi level rises through the gap, the defect's charge goes from +1 to 0, then −1. (+1/0) lies 1.35 eV above the valence-band top and 5.42 eV below the conduction-band bottom. (0/−1) lies 5.63 eV above the valence-band top and 1.15 eV below the conduction-band bottom.", "Counting from the valence-band top, the study from r²SCAN+rVV10's energies, in HSE06's gap of 4.5 eV, has (+1/0) at 0.34 eV. That puts (+1/0) 4.14 eV below HSE06's conduction-band bottom.", "At a charge of +1, with one unpaired electron and 77% of the atoms' spin on one C, its nearest C (at first 1.22 Å away) moves about 0.15 Å outwards. At a charge of 0, its nearest C (at first 1.22 Å away) moves about 0.1 Å inwards. At a charge of −1, with one unpaired electron and 47% of the atoms' spin on two C, its nearest C (at first 1.22 Å away) moves about 0.3 Å inwards.", "At a charge of +1, DD-RSH-CAM leaves a force of 2.1 eV/Å, net of any in the perfect cell, on an atom, so that state might gain up to some tenths of an eV by relaxing.", "It didn't settle on every site, so a lower one may have been missed.", "In the study in r²SCAN, the last hole at a charge of +1 is bound hardly more deeply, if at all, than one that traps itself in the perfect crystal, which gains 0.91 eV with its self-interaction avoided. So it may belong or pass to the host, and that charge may not be stable. The study in r²SCAN doesn't count a charge of −1, since a carrier is too loosely held there. By that study one electron traps itself in the perfect crystal, and gains 0.58 eV. So the last electron may belong or pass to the host, and that charge may not be stable. In our tests on nine oxides of Zn, Cd or main-group metals, DD-RSH-CAM's gap was always wider than the measured one, by 0.7 eV on average. So this gap may be too wide, and levels may lie nearer one edge or both than is given.", "The remaining notes are on the crystal's structure and ground state.", "Its volume ends 5% smaller than in the measured structure from which it began."]}, "run_times": {"this_property": ["Our DFT code, r²SCAN DFPT permittivity and Born charges with their ground state (60 atoms, 16 k-points, further k-points of its own for the field's response): 52 s on 16 vCPUs (Intel Xeon).", "Our DFT code, RPA@r²SCAN dielectric matrix at one q-point with its ground state (60 atoms, 3 k-points, 2,815 empty bands, 100 eV screening cutoff): 6.0 min on 16 vCPUs (Intel Xeon).", "Our DFT code, DD-RSH-CAM single point (60 atoms, 15 k-points): 3.5 min on 32 vCPUs (Intel Xeon).", "Our DFT code, r²SCAN single point, 2 runs (60 atoms): 8 s (16 k-points) and 14 s (72 k-points) on 16 vCPUs (AMD EPYC).", "Our DFT code, r²SCAN single point with band energies, 3 runs (60 atoms): from 11 s (16 k-points, bands at 6 k-points) to 41 s (36 k-points, bands at 4 k-points) on 16 vCPUs, summing to 77 s.", "Our DFT code, HSE06 single point (60 atoms, 15 k-points): 2.3 min on 32 vCPUs (Intel Xeon).", "Our DFT code, r²SCAN DFPT Γ-point phonons, permittivity and Born charges with their ground state (60 atoms, 16 k-points, further k-points of its own for the field's response): 2.5 min on 16 vCPUs (AMD EPYC).", "pydefect, finite-size charge corrections, 22 runs: 2 to 5 s each on 4 vCPUs, summing to 64 s.", "Its runs, timed or not, include those on the perfect crystal, and the semilocal search for the defect's structures."]}}